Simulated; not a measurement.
{"formula": "Y2O2(SO4)", "space_group": "C2/c", "property": "surface energy and band edges", "of": {"face": "(3 1 0)", "termination": "O, with 4 O at 0.48 Å beneath it as cut"}, "method": {"name": "r²SCAN on a slab, with HSE06 for the band edges that are marked so", "program": "dft", "known_error": "In our tests on ten faces, ionisation energies were on average 0.4 eV off in HSE06 and 0.8 in r²SCAN, and up to 1.1 and 1.7 too low (MgO), and seven faces' affinities 0.3 and 0.4 eV off on average, and up to 0.9 and 1.2; the surface energy is untested."}, "notes": ["The band edges are the crystal's own, and leave out the face's states in the gap.", "The cut breaks 16.8 Y–O (2.24 to 2.72 Å) bonds per nm², for the two new faces together.", "The slab is bare and stoichiometric. A learned potential (PET-OMat) chose its cut and starting positions, from which r²SCAN relaxed it, with its middle held. A reconstruction may have been missed.", "The remaining notes are on the crystal's structure and ground state.", "The gap in r²SCAN is typically 20 to 30% too narrow, by our tests."], "structure": {"cell": {"a": 13.374, "b": 4.154, "c": 8.022, "beta": 108.01}, "sites": [["Y", "8f", 0.1718, 0.0092, 0.0847], ["S", "4e", 0, 0.4443, 0.25], ["O", "8f", 0.0002, 0.2322, 0.3996], ["O", "8f", 0.095, 0.3557, 0.7986], ["O", "8f", 0.2453, 0.4807, 0.623]], "relaxed_in": "r²SCAN", "starting_structure": "a calculated one from the Open Quantum Materials Database", "slab": {"atoms": 108, "thickness_A": 17.8, "surface_cell": {"a": 8.02, "b": 9.14, "gamma": 76.9}}}, "values": {"surface_energy_J_per_m2": 0.74, "ionisation_energy_eV": 7.35, "electron_affinity_eV": 1.48, "ionisation_energy_hse06_eV": 8.1, "electron_affinity_hse06_eV": 1.13, "gap_at_face_eV": 5.35, "filled_surface_states_above_valence_top_eV": 0.37, "empty_surface_states_below_conduction_bottom_eV": 0.15, "tensile_surface_stress_averaged_over_directions_N_per_m": 2.0, "outer_atoms_move_out_from_slab_middle_A": {"O": -0.05}}, "ground_state": {"method": "r²SCAN", "program": "dft", "energy_above_hull_meV_per_atom": 0, "magnetic_order": "none"}, "run_times": {"this_property": ["The learned potential PET-OMat, first guess at the structure, which DFT may not use (18 atoms): 12 s on 4 vCPUs (AMD EPYC).", "The learned potential PET-OMat, screening and relaxations of candidate slabs, 3 runs (at most 128 atoms): from 1.7 min (1 face) to 11 min (12 faces) on 16 vCPUs (AMD EPYC), summing to 15 min.", "r²SCAN relaxation in a fixed cell, 6 runs (cell with vacuum): from 19 s (36 atoms, 8 k-points, 7 steps) to 51 s (108 atoms, 4 k-points, 7 steps) on 16 vCPUs (AMD EPYC), summing to 3.0 min.", "r²SCAN single point, 7 runs (cell with vacuum): from 11 s (36 atoms, 15 k-points) to 44 s (108 atoms, 9 k-points) on 16 vCPUs (AMD EPYC), summing to 2.5 min.", "r²SCAN single point, 5 runs: from 12 s (18 atoms, 81 k-points) to 24 s (36 atoms, 6 k-points, cell with vacuum) on 4 vCPUs (AMD EPYC), summing to 87 s.", "r²SCAN single point with band energies, 3 runs (cell with vacuum): from 42 s (54 atoms, 15 k-points, bands at 35 k-points) to 1.8 min (108 atoms, 9 k-points, bands at 17 k-points) on 16 vCPUs (AMD EPYC), summing to 3.5 min.", "r²SCAN single point with band energies, 2 runs (18 atoms, bands at 1 k-point): 7 s (30 k-points) and 7 s (36 k-points) on 4 vCPUs (AMD EPYC).", "HSE06 single point with band energies (18 atoms, 30 k-points, bands at 2 k-points): 18 s on 16 vCPUs (AMD EPYC).", "HSE06 single point, 3 runs (cell with vacuum): from 33 s (36 atoms, 6 k-points) to 91 s (72 atoms, 4 k-points) on 16 vCPUs (AMD EPYC), summing to 2.7 min.", "Together these used 7.3 vCPU-hours.", "These runs were for 3 cuts of its faces together."]}}